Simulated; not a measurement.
{"formula": "MgIr4B4", "space_group": "P4_2/nmc", "property": "electric field gradients and quadrupole couplings", "method": {"name": "r²SCAN", "program": "dft", "known_error": "These runs use's own PAW data, which differ from the ground state's."}, "notes": ["The gradients are for atoms at rest. Vzz is the tensor's principal value of largest size. A coupling is the size of eQVzz/h, for the isotope's tabulated quadrupole moment Q (Stone, IAEA, INDC(NDS)-0833, 2021).", "Spin–orbit coupling is left out, which can move the gradients at and beside Ir. In our tests it moved some heavy elements' by next to nothing, and Bi's in Bi₂Se₃ by over half."], "caution": "Some of these results are doubtful; see the notes after them.", "structure": {"origin_choice": 2, "cell": {"a": 5.4, "c": 7.123}, "sites": [["Mg", "2a", 0.75, 0.25, 0.75], ["Ir", "8g", 0.25, 0.504, 0.5967], ["B", "8g", 0.25, 0.0737, 0.8967]], "relaxed_in": "r²SCAN", "starting_structure": "a calculated one from the Alexandria database"}, "values": {"sites": {"Mg": {"Vzz_1e21_V_per_m2": -2.66, "asymmetry": 0.0, "isotope": "25Mg", "quadrupole_coupling_size_MHz": 12.8, "highest_NQR_line_MHz": 3.84}, "Ir": {"Vzz_1e21_V_per_m2": -7.13, "asymmetry": 0.97, "Vzz_axis": "at 82° to its shortest bond (to B)", "isotope": "191Ir", "quadrupole_coupling_size_MHz": 141, "highest_NQR_line_MHz": 80.6}, "B": {"Vzz_1e21_V_per_m2": 0.6, "asymmetry": 0.45, "isotope": "11B", "quadrupole_coupling_size_MHz": 0.59, "highest_NQR_line_MHz": 0.305}}}, "ground_state": {"method": "r²SCAN", "program": "dft", "energy_above_hull_meV_per_atom": 89, "magnetic_order": "none"}, "notes_on_the_results": {"notes": ["By Löwdin's projections in the DFT code, Ir's d orbitals hold 7.93 electrons, and dxy + dx²−y² − (dxz + dyz)/2 − dz² is +0.21, with z along the axis of Vzz. These counts move charge from anions to cations, so they compare only between sites with like neighbours, and to about 0.03 electron. A positive imbalance makes Vzz more positive, but uneven p orbitals, which aren't counted, often outweigh it.", "The gradient at Ir is less sure than the known error says.", "At Mg and B, a coarser mesh of k-points may change the gradient by up to a quarter, or by 0.04 × 10²¹ V/m² where it is small.", "Where the asymmetry is near 1, Vzz's sign and axis say little.", "The remaining notes are on the crystal's structure and ground state.", "Another structure of this formula, one from Alexandria in space group P4_2/n, lies 66 meV per atom below the crystal."]}, "run_times": {"this_property": ["r²SCAN single point with electric field gradients (18 atoms, 864 k-points): 96 s on 4 vCPUs (Intel Xeon).", "r²SCAN single point with electric field gradients on a coarser k-mesh as a check (18 atoms, 567 k-points): 45 s on 4 vCPUs (Intel Xeon).", "r²SCAN single point (18 atoms, 567 k-points): 15 s on 16 vCPUs (Intel Xeon).", "Together these used 13 vCPU-minutes."]}}